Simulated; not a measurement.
{"formula": "Cu8Al2Ge", "space_group": "C2/m", "property": "orbital make-up of the electronic states", "method": {"name": "r²SCAN, with Löwdin's projections of the states", "program": "our DFT code", "known_error": "In our tests on 61 crystals, our DFT code and VASP agreed within 0.05 eV on a centre and 1 point on a share nine times in ten, but another choice of orbitals often changes a share by 10 to 60% of itself, and typically moves a centre by 0.1 eV, or by 0.3 for an early metal's d and 0.7 for a metal's p."}, "notes": ["Our DFT code projects the states on free atoms' orbitals, made orthogonal by Löwdin's method, and our own script averages over energy, so counts and shares are approximate.", "A shell's centre is the mean energy of the middle 80% of its filled states, over all its element's atoms, and its marks are the means around their 10% and 90% points. Its count includes its share of the bonds, so a formally empty shell has one too.", "Energies are from the Fermi level, and states are counted down to −12 eV, or −17 for Al 3p, Ge 4s and Ge 4p. A shell may have gaps between its marks, so its centre is a mean and needn't be a level. Weight in a distant band can pull a mark far out, and the centre too.", "Densities of states are of both spins, and are converged to about 5%, except beside narrow peaks and in dips. Those at the Fermi level are averaged over about 0.1 eV, so beside a steep edge they take in its tail.", "The rest of the states lies in shells that aren't named, such as most elements' outer s, or in no orbital, as between the atoms. Most metals' empty p shells aren't projected on, so their neighbours' counts and shares take in part of that weight."], "structure": {"cell": {"a": 12.995, "b": 3.723, "c": 5.829, "beta": 106.96}, "sites": [["Cu", "4i", 0.0921, 0, 0.4496], ["Cu", "4i", 0.1793, 0, 0.9085], ["Cu", "4i", 0.3585, 0, 0.8138], ["Cu", "4i", 0.4587, 0, 0.2752], ["Al", "4i", 0.2798, 0, 0.3538], ["Ge", "2a", 0, 0, 0]], "relaxed_in": "r²SCAN", "starting_structure": "a calculated one from the Alexandria database"}, "values": {"filled_shells": {"Cu 3d": {"electrons_per_atom": 9.7, "centre_eV": -3.59, "lower_mark_eV": -5.0, "upper_mark_eV": -2.4}, "Al 3p": {"electrons_per_atom": 2.7, "centre_eV": -4.3, "lower_mark_eV": -8.1, "upper_mark_eV": -0.8}, "Ge 4s": {"electrons_per_atom": 1.6, "centre_eV": -9.22, "lower_mark_eV": -11.6, "upper_mark_eV": -2.0}, "Ge 4p": {"electrons_per_atom": 3.5, "centre_eV": -4.29, "lower_mark_eV": -7.4, "upper_mark_eV": -0.7}}, "states_at_the_fermi_level_per_eV_per_atom": 0.26, "mean_states_per_eV_per_atom_in_ranges_from_the_fermi_level": {"−1.5 to 0 eV": 0.31, "−0.3 to 0 eV": 0.26, "0 to 0.3 eV": 0.25, "0 to 1.5 eV": 0.24}, "shares_at_the_fermi_level_percent": {"Al 3p": 25, "Cu 3d": 25, "Ge 4p": 17, "Ge 4s": 2, "the rest": 31}, "states_at_the_fermi_level_per_eV_per_atom_of_its_element": {"Cu 3d": 0.088, "Al 3p": 0.36, "Ge 4s": 0.065, "Ge 4p": 0.48}}, "ground_state": {"method": "r²SCAN", "program": "our DFT code", "energy_above_hull_meV_per_atom": 42, "magnetic_order": "none"}, "notes_on_the_results": {"notes": ["Within 1.5 eV of the Fermi level the density of states, per eV and atom and averaged over about 0.1 eV, is highest (0.38) at the lower end of that range. Within 1.5 eV of the Fermi level it is lowest (0.21) at +0.60 eV."]}, "run_times": {"this_property": ["Our DFT code, r²SCAN single point with density of states (11 atoms, 700 k-points, 3,888-point k-mesh for the density of states): 50 s on 16 vCPUs (AMD EPYC)."]}}